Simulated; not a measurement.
{"formula": "Ba6CmO8", "space_group": "Fm-3m", "property": "refractive index and optical absorption", "method": {"name": "r²SCAN by independent particles, moved to HSE06's gap, without excitons, local fields, phonons or spin–orbit coupling", "program": "dft", "known_error": "We have no test on magnets, and in our tests on 54 other crystals with direct gaps over 1.2 eV, it missed the refractive index measured below the gap by 3% on average."}, "notes": ["Spin–orbit coupling, which is left out, widens the band gap by an estimated 0.07 eV, and may move the onsets by as much.", "The onsets share the error of HSE06's gap. We have no test on such magnets, and in our tests on four magnetic dioxides of actinides HSE06 missed the measured gap by 0.3 eV on average.", "The remaining notes are on the crystal's structure and ground state.", "Nearly all the compounds of Cm from which the hull is built are copies of like elements' compounds, so a missing competing phase is likelier than usual.", "A partly filled 5f shell has several states in r²SCAN, and a calculation can end in one that is up to 0.1 eV per atom above the lowest, with another gap and another ranking of the magnetic orders.", "The ground state's moments on curium are the spins alone, without the orbital moments that spin–orbit coupling brings. The real moments on curium, and their order, may be quite different, or they may vanish.", "r²SCAN puts the filled 5f levels of curium too high and the empty ones too low, so the real gap may be much wider than r²SCAN's, as it was by 1.5 to 2 eV in our tests of three dioxides.", "r²SCAN can choose the wrong magnetic order, or give one to a crystal that really has none."], "caution": "Some of these results are doubtful; see the notes after them.", "values": {"refractive_index_at_long_wavelengths": 1.99, "electronic_permittivity": 3.98, "refractive_index_at_589_nm": 1.77, "abbe_number": null, "onset_of_direct_absorption_at_1_per_μm_eV": 1.55, "onset_above_band_gap_eV": 0.14, "onset_of_direct_absorption_at_10_per_μm_eV": 1.65, "direct_absorption_at_589_nm_per_μm": 0, "efficiency_of_an_ideal_solar_cell_0.5_μm_thick_by_direct_absorption_percent": 20.5}, "structure": {"cell": {"a": 10.901}, "sites": [["Ba", "24d", 0, 0.25, 0.25], ["Cm", "4a", 0, 0, 0], ["O", "8c", 0.25, 0.25, 0.25], ["O", "24e", 0.2087, 0, 0]], "relaxed_in": "r²SCAN", "starting_structure": "a guess, made by putting other elements into another crystal's structure, with its cell estimated from like compounds, by learned potentials and a fit to DFT's volumes"}, "ground_state": {"method": "r²SCAN", "program": "dft", "energy_above_hull_meV_per_atom": 41, "magnetic_order": "ferromagnetic"}, "notes_on_the_results": {"notes": ["Every transition is moved up by 1.19 eV, which makes the least direct gap 1.55 eV, as in HSE06. The band gap in HSE06 is 1.40 eV, and without phonons nothing is absorbed between the two.", "The transition across r²SCAN's least direct gap, at X, is forbidden or nearly so: its Kane energy 2|p|²/m is under 0.01 eV. The first transition at that point whose mean Kane energy is 1 eV or more lies 2.92 eV higher.", "The polarisations' onsets lie close together: their spread, from where one reaches 1 per μm to where all do, is 0.01 eV.", "Up to 9 eV, the mean ε₂, smoothed by 0.1 eV, has peaks of 2.3 at 1.7 eV, 0.28 at 2.4 eV and 3.4 at 4.8 eV.", "The mean index rises by 0.3163 from 656 to 486 nm, for an Abbe number of 2.5, which doesn't count, since the crystal absorbs at or near those wavelengths.", "Sunlight (AM1.5G) offers 32.7 mA/cm² above the band gap of 1.40 eV, of which a film 500 nm thick on a mirror, with no reflection at its front, absorbs 20.3 by direct transitions. With only the radiative loss of a perfect absorber with that gap, a film's efficiency would be 20.5%. That is as uncertain as the absorption near the edge.", "The shift exceeds the gap that it corrects, so the strength of the absorption near the edge is uncertain. Where that absorption is strong, the index is uncertain too, even at long wavelengths. In a magnet one shift for all transitions is crude, and those within an ion's own shell, which colour many such crystals, are missing. Its magnetic order, with its orbitals, has less symmetry than the given structure, and so adds to any difference between polarisations. Domains, or warmth, would average that part out. If p, d or f levels of Cm form a band edge, spin–orbit coupling mixes them, which can brighten a weak or forbidden transition, though not one that parity forbids. r²SCAN misplaces the f levels of Cm, so the transitions from or to them are unreliable.", "The order of its spins splits polarisations that the given structure makes alike, so the spread of the onsets is unsure, and the birefringence may owe something to that order.", "The remaining notes are on the crystal's structure and ground state.", "A distortion to a lower symmetry strains the crystal by up to 1.2% and shifts atoms by up to 0.08 Å, which is averaged out in the structure that is given."]}, "run_times": {"this_property": ["HSE06 single point with band energies, 2 runs (15 atoms, 3×3×3 k-mesh, bands at 6 k-points, spin-polarised): 3.4 to 4.2 min each on 16 vCPUs (Intel Xeon).", "PBEsol+U single point, 2 runs (15 atoms, 2×2×2 k-mesh, spin-polarised): 9 to 11 s each on 4 vCPUs (Intel Xeon).", "PBEsol+U search for the lowest filling of the orbitals (15 atoms, 2×2×2 k-mesh, spin-polarised, light settings): 8 s on 4 vCPUs (Intel Xeon).", "r²SCAN single point with independent-particle optics, 2 runs (15 atoms, 5×5×5 k-mesh, spin-polarised): 1.9 min (1 k-point for the optics, 61 empty bands) and 21 min (104 empty bands, k·p interpolation between the k-points) on 4 vCPUs (Intel Xeon).", "Together these used 3.6 vCPU-hours."]}}